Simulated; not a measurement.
{"formula": "Ba2Rh12Si7", "space_group": "P-6", "property": "plasma frequency and Fermi velocity", "method": {"name": "r²SCAN", "program": "The DFT code and BoltzTraP2 26.3.1", "known_error": "In our tests on 28 metals, its plasma frequencies missed the measured ones by 13% in the median and were mostly too high, most of all in the magnets Fe and FeSn, at 1.7 and 2.6 times the measured."}, "notes": ["BoltzTraP2 interpolated the bands from 234 irreducible k-points. The sums over the Fermi surface are at 300 K, without spin–orbit coupling. The plasma frequency is Drude's, unscreened. All electrons are taken to have one mean free path λ, which isn't calculated. Correlations that make electrons heavier are left out."], "values": {"plasma_frequency_eV": 2.05, "rms_fermi_velocity_1e5_m_per_s": 2.19, "resistivity_times_mean_free_path_1e-16_ohm_m2": 28.1, "lowest_plasma_frequency_eV": 1.67, "highest_plasma_frequency_eV": 2.67, "resistivity_times_mean_free_path_along_best_axis_1e-16_ohm_m2": 17.2, "resistivity_times_mean_free_path_along_worst_axis_1e-16_ohm_m2": 41.4}, "structure": {"cell": {"a": 9.86, "c": 3.878}, "sites": [["Ba", "1a", 0, 0, 0], ["Ba", "1d", "1/3", "2/3", 0.5], ["Rh", "3j", 0.1055, 0.3984, 0], ["Rh", "3j", 0.3968, 0.2079, 0], ["Rh", "3k", 0.05, 0.7687, 0.5], ["Rh", "3k", 0.5468, 0.1085, 0.5], ["Si", "1e", "2/3", "1/3", 0], ["Si", "3j", 0.0539, 0.6222, 0], ["Si", "3k", 0.2824, 0.0379, 0.5]], "relaxed_in": "r²SCAN", "starting_structure": "a calculated one from the Alexandria database"}, "ground_state": {"method": "r²SCAN", "program": "dft", "energy_above_hull_meV_per_atom": 38, "magnetic_order": "none"}, "notes_on_the_results": {"notes": ["The plasma frequency is 1.67 eV in the ab plane and 2.67 along c, with a root mean square of 2.05. On their own k-mesh, these sums have 0.52 states per eV and atom at the Fermi level.", "The resistivity times λ is 41.4 × 10⁻¹⁶ Ω m² in the ab plane and 17.2 along c, with a harmonic mean of 28.1."]}, "run_times": {"this_property": ["r²SCAN single point with band energies, 5 runs (21 atoms, 160 k-points): from 18 s (bands at 35 k-points) to 75 s (bands at 320 k-points) on 16 vCPUs, summing to 3.8 min.", "BoltzTraP2, band interpolation and Boltzmann transport, 3 runs (21 atoms, 8 bands): from 3 s (35 irreducible k-points) to 3 s (234 irreducible k-points) on 4 vCPUs (Intel Xeon), summing to 9 s.", "Together these used 61 vCPU-minutes."]}}